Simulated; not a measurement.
{"film": "amorphous Ga₂O₃", "defect": "one added H", "method": "Plane-wave PAW DFT in VASP 6.6.1, with the potentials In_d, Ga_d_GW, Zn, O and H, at 450 eV, in a periodic amorphous cell of about 72 metal atoms, made self-consistent at the one k-point (¼, ¼, ¼). Each run begins with a rough one in PBEsol, which in a charged cell gives a BRMIX warning, as it starts from neutral atoms. Every run is a single point at a structure that r²SCAN relaxed in our DFT code, in a cell that a learned potential had quenched. A defect's structure is a minimum from a search about one site. It needn't be the lowest there, nor its charge the stable one. The cell has one defect for about 100 O, and a uniform background cancels any charge. Its O are matched to the perfect film's by the least movement, which also names any vacant site, and a distance from the defect is from the nearest of that site and its H. r²SCAN and LAK are meta-GGAs, and HSE06 is a screened hybrid. A shift is a core electron's binding energy, as XPS sees it, less its element's mean in the perfect cell. An initial-state shift has no hole, and is that of the depth of r²SCAN's 1s level, for the metals too. A shift with the hole comes from the cost in total energy of taking an electron from one atom's O 1s, In 3d, Ga 2p or Zn 2p shell and out of the cell, while the valence electrons relax, without spin, and the atoms and the other core electrons are held. That cost less the 1s level's depth is set against its mean over eight O, or two atoms of that metal, drawn at random from the perfect cell, and the difference is added to the initial-state shift. A defect's cell is aligned with the perfect one on the levels of the half of the atoms that lie furthest from the defect. The atoms described are any hydroxyl's O, the nearest metal to any H on metal and, where electrons are trapped, the nearby metal or pair of metals whose spheres gain most s electrons in r²SCAN. Beside an H, those must also match the metals that hold the electrons in our DFT code. If that leaves no O or no metal, the most changed one is added, which is that within 4 Å whose 1s level the defect moves most, up or down. In, Ga and Zn count as bonded to O within 2.65, 2.35 and 2.5 Å, and to H within 2.45, 2.2 and 2.25, and H to O within 1.3.", "film's_making": "The film is modelled by 8 cubic, periodic and stoichiometric cells of 180 atoms, with no surface and no hydrogen of their own. A learned potential cooled each from a melt, at 10 K/ps from 1,900 to 700 K, at no pressure. r²SCAN relaxed the cells to zero pressure, though a cube keeps a shear stress of about 1 GPa, and aged them: it put a vacancy (neutral, and +2) or a proton at each O, or a hydride beside each metal atom, relaxed, undid that and relaxed again, and kept any form that was over 0.04 eV lower with no O–O or metal–metal bond. A wider search can still find lower ones. A sputtered or ALD film isn't made so, and its structure may differ.", "known_errors": "An initial-state shift can have the wrong sign beside a defect: in our first 450 or so defects, r²SCAN's hole added 0.4 to 1.0 eV at a hydroxyl, and took 0.3 to 1.0 eV from a metal with trapped electrons, 0.2 ± 0.1 from a hydride's metal and 0.1 ± 0.2 from an O beside a vacancy. Beside a charged defect that was alone, with no free carriers, the shifts would be roughly 0.2 eV higher for each positive charge and lower for each negative one, which can be 100% of them, and that isn't added. The few drawn atoms leave the zero of the shifts with a hole unsure by about 0.04 eV, or 8% of a shift of 0.5 eV. In five defects' cells, a cutoff of 600 eV or four k-points moved r²SCAN's shifts by at most 0.01 eV, or 2% of their mean size. Between gases, such shifts were within about 5% of those of PySCF with all electrons, though each metal had only two or three gases. No larger cell was tried, and no second code has repeated a film.", "lab_check": "Against hydroxyls' measured O 1s shifts in eight crystalline hydroxides and oxyhydroxides, r²SCAN's were 14% (0.16 eV) off on average, mostly too small, which passes our bar of 25%. LAK's and HSE06's were 12% off. In amorphous InGaZnO₄, ZnGa₂O₄ and ZnAl₂O₄, seven separations of O 1s from a metal's line, less the same in that metal's own oxide, were 92% (0.23 eV) off in r²SCAN, which misses that bar, though the sources themselves scatter by 0.1 to 0.3 eV. The shifts of metal–metal bonds in GaSe and InSe had the right sign and were 33% too small, but are too few for a test. No shift at a vacancy or a hydride was checked.", "series": "XPS shifts: added H atoms in amorphous Ga₂O₃", "cell": {"name": "cell 6, site 126", "atoms_with_no_defect": "Ga72 O108", "side_Å": 12.91, "film's_density_g/cm³": 5.26}, "charge": "−1", "hydrogen_is": "a hydroxyl", "atoms_within_4_Å_of_the_defect_or_described_below,_by_their_numbers_in_this_cell,_xyz_in_Å": "H 180: 0.00 0.00 0.00; O 79: -0.80 -0.26 -0.50; O 164: 1.97 0.34 0.13; Ga 20: -2.30 -0.65 0.45; Ga 47: -0.60 -0.03 -2.52; O 149: -1.57 -0.82 2.09; O 145: -0.62 1.78 2.03; O 72: 0.53 -1.62 -2.30; Ga 45: 2.55 -0.82 1.42; O 118: 2.41 -2.30 -0.06; Ga 8: -1.38 2.24 -2.08; Ga 64: 1.16 2.12 2.34; O 126: 1.43 -2.14 2.16; Ga 22: 2.31 -1.73 -1.77; Ga 43: 2.82 1.88 -0.26; O 122: 2.08 0.56 2.81; O 169: -0.76 -3.34 1.11; O 128: -2.27 2.76 -0.52; O 143: 1.78 3.03 0.84; Ga 52: 1.10 -3.40 0.69; O 130: -2.95 -2.26 -0.20; Ga 38: -1.63 0.62 3.31; Ga 31: -1.90 2.96 1.35; O 105: -1.99 -1.26 -3.12; O 178: -3.89 0.25 0.52; Ga 60: -1.49 -2.56 2.65; O 163: 3.24 -0.20 -2.34; O 177: 0.71 0.58 -3.89", "about_this_form": ["Its H is bonded as at charge +1, and metals nearby trap the two further electrons. Except in Ga-rich films with no In, such forms nearly always lie over their site's form at +1 in HSE06, even with the Fermi level at the conduction edge.", "The film doesn't go back once this defect is undone, so its changes include a lasting rearrangement."], "atoms": [{"line": "O 1s of atom 79", "is": "a hydroxyl's O", "neighbours_(and_how_many_O_each_metal_has)": "Ga at 1.82 Å (4 O), Ga at 2.04 Å (4 O); H at 0.979 Å", "from_the_defect_Å": 0.98, "in_the_perfect_film": "Ga at 1.86 Å (4 O), Ga at 1.89 Å (5 O), Ga at 1.96 Å (4 O)", "moved_from_there_Å": 0.97, "initial-state_shift_in_r²SCAN_eV": 0.5, "of_which_the_change_from_the_perfect_film_eV": 0.04, "shift_with_the_hole_eV": {"r²SCAN": 1.0, "LAK": 1.1, "HSE06": 1.0}}, {"line": "Ga 2p of atom 47", "is": "a metal with a share of the trapped electrons", "neighbours": "O at 1.95, 1.97, 1.99 and 2.04 Å; nearest metal Ga at 2.44 Å", "from_the_defect_Å": 2.59, "in_the_perfect_film": "O at 1.86, 1.88, 1.89, 1.94 and 2.19 Å; nearest metal Ga at 2.77 Å", "moved_from_there_Å": 0.27, "s_electrons_gained_in_r²SCAN": 0.11, "initial-state_shift_in_r²SCAN_eV": 0.04, "of_which_the_change_from_the_perfect_film_eV": -0.33, "shift_with_the_hole_eV": {"r²SCAN": -0.29, "LAK": -0.3, "HSE06": -0.31}}, {"line": "Ga 2p of atom 8", "is": "a metal with a share of the trapped electrons", "neighbours": "O at 1.85, 1.87 and 1.90 Å; nearest metal Ga at 2.44 Å", "from_the_defect_Å": 3.36, "in_the_perfect_film": "O at 1.78, 1.81, 1.84 and 1.96 Å; nearest metal Ga at 2.77 Å", "moved_from_there_Å": 0.34, "s_electrons_gained_in_r²SCAN": 0.1, "initial-state_shift_in_r²SCAN_eV": -0.77, "of_which_the_change_from_the_perfect_film_eV": -0.63, "shift_with_the_hole_eV": {"r²SCAN": -1.16, "LAK": -1.24, "HSE06": -1.21}}], "other_atoms_within_4_Å": {"columns": "the atom (and its neighbours), its distance from the defect in Å, its initial-state shift in r²SCAN, and the change in that from the perfect film, in eV", "rows": ["O 164 (Ga2) 2.00 -0.65 0.10", "Ga 20 (4 O) 2.43 0.35 -0.08", "O 149 (Ga3) 2.74 0.11 -0.07", "O 145 (Ga3) 2.77 -0.09 0.14", "O 72 (Ga3) 2.86 0.21 -0.22", "Ga 45 (5 O) 3.03 -0.16 0.12", "O 118 (Ga3) 3.33 -0.33 0.23", "Ga 64 (4 O) 3.36 -0.29 -0.01", "O 126 (Ga3) 3.36 -0.08 0.14", "Ga 22 (4 O) 3.39 -0.11 -0.02", "Ga 43 (4 O) 3.39 -0.08 0.02", "O 122 (Ga3) 3.54 0.02 -0.03", "O 169 (Ga3) 3.60 0.51 0.18", "O 128 (Ga3) 3.61 -0.26 -0.25", "O 143 (Ga3) 3.61 0.48 -0.11", "Ga 52 (5 O) 3.64 0.00 0.14", "O 130 (Ga4, was Ga3) 3.72 0.65 0.18", "Ga 38 (5 O) 3.74 -0.36 0.04", "Ga 31 (5 O) 3.77 0.15 0.05", "O 105 (Ga3) 3.91 0.43 -0.17", "O 178 (Ga3) 3.94 0.60 0.21", "Ga 60 (4 O) 3.97 0.47 0.23", "O 163 (Ga3) 4.00 0.73 0.12", "O 177 (Ga3) 4.00 -0.14 -0.67"]}, "initial-state_shifts_in_r²SCAN_of_the_cell's_107_O_other_than_a_hydroxyl's": {"mean_change_from_the_perfect_film_of_the_15_within_4_Å_eV": -0.01, "greatest_eV": {"here": 1.31, "at_the_same_sites_in_the_perfect_film": 1.18}, "number_over_+0.8_eV": {"here": 1, "at_the_same_sites_in_the_perfect_film": 2}}, "rough_addition_to_the_shifts_beside_the_defect_if_it_were_alone,_with_no_background_or_free_carriers,_as_a_point_charge_in_the_film's_calculated_static_permittivity_eV": -0.23, "mean_seconds_for_one_hole_on_16_vCPUs,_with_the_last_two_starting_from_r²SCAN's_orbitals": {"the start in PBEsol": 442, "r²SCAN": 543, "LAK": 462, "HSE06": 3845}, "run_times": ["r²SCAN ground state, with core levels and field gradients, in VASP, 2 runs (180 to 181 atoms): 475 to 647 s each on 16 vCPUs (AMD EPYC, Intel Xeon).", "single points with a core hole in r²SCAN, then LAK, then HSE06, in VASP, 3 runs (181 atoms): 3,609 to 8,174 s each on 16 vCPUs (AMD EPYC).", "LAK ground state, with core levels and field gradients, in VASP (181 atoms): 941 s on 16 vCPUs (AMD EPYC).", "HSE06 ground state, with core levels and field gradients, in VASP (181 atoms): 2,088 s on 16 vCPUs (Intel Xeon)."]}